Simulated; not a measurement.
{"formula": "In4GeS3", "space_group": "I4/mmm", "property": "Seebeck coefficient against doping and temperature", "of": {"carriers": "holes"}, "method": {"name": "Boltzmann equation at a constant relaxation time, on HSE06's bands with spin–orbit coupling, as our own script fitted them to its levels and r²SCAN's", "program": "Our DFT code and BoltzTraP2 26.3.1", "known_error": "In our tests on five undoped semimetals at 300 K, it had the wrong sign in two, and missed the measured coefficients by 8 to 79 μV/K, while it gave another, Fe₂VAl, a false gap of about 1 eV. In later tests with our DFT code on ScAs and WSi₂, whose bands overlap by over 1 eV, it had the right signs, and missed their small coefficients by up to 7 μV/K. Our only test on a doped crystal whose bands overlap by over 0.1 eV in r²SCAN was Cu₃SbSe₄, which is really a semiconductor, and there it missed measured coefficients by up to 370 μV/K."}, "notes": ["Each mass is that of one parabolic band with as many holes and the same conductivity or Seebeck coefficient. Those are of the holes alone, and count the undoped crystal's own among them. The Seebeck mass is null where no such band was found.", "The values without an axis are for grains of all orientations side by side.", "While one sign of carrier conducts, the coefficient depends on how the relaxation time changes with energy, and not on its length. The second set of values has scattering in proportion to the density of states, which in doped crystals missed measurements by more, nearly always falling short, and sometimes had the wrong sign. Among undoped semimetals it had the measured sign in CoSi, NbP, NbAs, TaAs and ScAs, but on r²SCAN's bands not in Fe₂VAl.", "Doping only moves the Fermi level in the static crystal's bands, which is crude at 10²¹ per cm³. Phonon drag and polarons are left out, and whether the crystal can be so doped or so heated isn't calculated."], "caution": "Some of these results are doubtful; see the notes after them.", "values": {"net_doping_per_cm3": [1e+18, 1e+19, 1e+20, 1e+21], "seebeck_coefficient_microvolt_per_K": {"300 K": [-2, -2, -3, -4], "600 K": [-5, -5, -5, -7], "900 K": [-8, -8, -8, -10]}, "seebeck_coefficient_with_scattering_by_density_of_states_microvolt_per_K": {"300 K": [7, 7, 7, 4], "600 K": [11, 11, 10, 7], "900 K": [13, 13, 12, 9]}, "seebeck_coefficient_by_axis_microvolt_per_K": {"a": {"300 K": [-1, -1, -1, -3], "600 K": [-3, -3, -3, -5], "900 K": [-4, -4, -5, -8]}, "c": {"300 K": [-6, -6, -6, -8], "600 K": [-13, -13, -13, -15], "900 K": [-19, -19, -19, -21]}}, "conductivity_over_relaxation_time_1e18_per_ohm_m_s": {"300 K": [550, 550, 540, 520], "600 K": [540, 540, 540, 520], "900 K": [540, 540, 540, 510]}, "conductivity_over_relaxation_time_by_axis_1e18_per_ohm_m_s": {"a": {"300 K": [630, 630, 630, 610], "600 K": [630, 630, 630, 610], "900 K": [620, 620, 620, 600]}, "c": {"300 K": [370, 370, 370, 340], "600 K": [370, 370, 360, 330], "900 K": [370, 370, 360, 330]}}, "undoped_seebeck_coefficient_microvolt_per_K": {"300 K": -2, "600 K": -5, "900 K": -8}, "undoped_seebeck_coefficient_with_scattering_by_density_of_states_microvolt_per_K": {"300 K": 7, "600 K": 11, "900 K": 13}, "undoped_seebeck_coefficient_by_axis_microvolt_per_K": {"a": {"300 K": -1, "600 K": -3, "900 K": -4}, "c": {"300 K": -6, "600 K": -13, "900 K": -19}}, "undoped_conductivity_over_relaxation_time_1e18_per_ohm_m_s": {"300 K": 550, "600 K": 540, "900 K": 540}, "undoped_conductivity_over_relaxation_time_by_axis_1e18_per_ohm_m_s": {"a": {"300 K": 630, "600 K": 630, "900 K": 620}, "c": {"300 K": 370, "600 K": 370, "900 K": 370}}, "undoped_carriers_of_each_sign_per_cm3": {"300 K": 4.2e+21, "600 K": 4.3e+21, "900 K": 4.3e+21}, "fermi_level_below_the_valence_band_top_eV": {"300 K": [1.78, 1.78, 1.79, 1.89], "600 K": [1.78, 1.79, 1.79, 1.89], "900 K": [1.79, 1.79, 1.8, 1.89]}, "conductivity_mass_in_electron_masses": {"300 K": [0.51, 0.51, 0.52, 0.56], "600 K": [0.52, 0.52, 0.52, 0.56], "900 K": [0.53, 0.53, 0.53, 0.57]}, "seebeck_mass_in_electron_masses": {"300 K": [null, null, null, null], "600 K": [0.27, 0.27, 0.25, null], "900 K": [0.27, 0.27, 0.26, null]}, "overlap_of_these_bands_eV": 3.53}, "structure": {"cell": {"a": 5.624, "c": 11.201}, "sites": [["In", "4c", 0, 0.5, 0], ["In", "4e", 0, 0, 0.2476], ["Ge", "2a", 0, 0, 0], ["S", "2b", 0, 0, 0.5], ["S", "4d", 0, 0.5, 0.25]], "relaxed_in": "r²SCAN", "starting_structure": "a calculated one from the Alexandria database"}, "ground_state": {"method": "r²SCAN", "program": "our DFT code", "energy_above_hull_meV_per_atom": 102, "magnetic_order": "none"}, "repeats": [{"of": "Boltzmann transport at a constant relaxation time", "report": ["Where the record gives no value, any figure that this repeat has for it isn't a value either.", "It gave no result. VASP's run of HSE06 on the same crystal didn't end."], "run_times": {"this_calculation": ["Our DFT code, HSE06 single point with band energies (8 atoms, 16 k-points, bands at 6 k-points): 9 s on 16 vCPUs (AMD EPYC)."]}}], "notes_on_the_results": {"notes": ["The bands are r²SCAN's, corrected by a fit to HSE06's own levels at 64 k-points. Near the edges the fit misses a point that is left out of it by about 7 meV, on average.", "The bands have an overlap of 3.53 eV, against an overlap of 3.24 eV in r²SCAN with spin–orbit coupling. A narrow gap or an overlap can change much with the method, and these results with it. HSE06 was made self-consistent on a thin k-mesh, which can widen a narrow gap by about 0.05 eV.", "Within 0.3 eV of their top, the valence bands have maxima at the zone-boundary point k = (0.5, 0.5, 0.5) (2 valleys). Here k is in the reciprocal axes of the conventional cell. Valleys with a barrier of under 15 meV between them count as one.", "BoltzTraP2 interpolated the bands from 705 k-points that symmetry leaves distinct, and misses further points in and around the overlap by about 11 meV.", "If the real crystal has a gap, even HSE06 may leave it too narrow or closed, since the structure was relaxed without one, which can move the bonds that set it.", "The undoped crystal's own electrons and holes change the coefficient by 10 μV/K or more up to 10²¹ per cm³ at 300 K, up to 10²¹ at 600 K and up to 10²¹ at 900 K, and the second set's often at heavier doping and lower temperature too. Those values, of which some even have their sign reversed, hang on the overlap, and on giving electrons and holes the same relaxation time.", "The undoped values hang on the overlap, and the coefficient above all on the assumption that electrons and holes have the same relaxation time. At 300, 600 and 900 K the two sets disagree even in its sign, so the bands alone don't settle it.", "No doping that was calculated gives the coefficient the carriers' own sign, so they have no power factor."]}, "run_times": {"this_property": ["Our DFT code, r²SCAN+SOC single point with band energies, 10 runs (8 atoms, 288 k-points): from 10 s (bands at 6 k-points) to 26 s (bands at 129 k-points) on 16 vCPUs (AMD EPYC), summing to 3.0 min.", "Our DFT code, HSE06+SOC single point with band energies, 3 runs (8 atoms, 3×3×3 k-mesh, light settings): from 56 s (bands at 18 k-points) to 76 s (bands at 22 k-points) on 16 vCPUs (AMD EPYC), summing to 3.2 min.", "BoltzTraP2, band interpolation and Boltzmann transport (8 atoms, 12 bands, 705 irreducible k-points): 18 s on 4 vCPUs (Intel Xeon).", "BoltzTraP2, band interpolation and search for valleys (8 atoms, 12 bands, 705 irreducible k-points): 12 s on 4 vCPUs (Intel Xeon)."]}}